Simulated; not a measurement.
{"series": "added H (1/2 for each (1×1) cell), on bare (100) faces of the class: group IV", "what_changes": "the material, and with it the slab's cell and thickness", "about": "These values are gathered from the members' own records, and the series may have further members that aren't given here. A pair of members is compared in the methods that have both. The methods disagree on it if two put it in opposite orders, each by more than any stated margin, and it's otherwise too close to tell if one is within that margin. Signs are counted likewise. A percentage is null where the mean size is within the margin. Agreement between methods doesn't show that they're right.", "quantities": [{"quantity": "the mean energy of 1/2 H₂(g) → H(surface), in eV", "methods_and_checks": ["r²SCAN+rVV10, on the lowest structures that a search on learned potentials and DFT's relaxations found. A mean or a change counts from the starting surface. RPBE, rev-vdW-DF2 and HSE06 are single points on the r²SCAN+rVV10 structures and lattice, and of those only rev-vdW-DF2 has dispersion. The cell keeps the untreated lattice, so a modified layer can be strained. Energies have no zero-point, thermal or spin–orbit terms, and none is a barrier. Against measurements, r²SCAN+rVV10 overbound atoms on metals by a mean 12% of their bonds (28% for halogens), where RPBE erred by 5%, and its shifts of levels were off by 38%. Both missed our marks. No binding energy was checked on a semiconductor."], "members": [{"member": "bare Ge(100), with buckled dimers (p(2×2)), at 3.1 per nm²", "note": "The added atoms lie on the surface, and break none of its back bonds.", "r²SCAN+rVV10": -0.64, "RPBE": -0.37, "rev-vdW-DF2": -0.43, "HSE06": -0.63}, {"member": "bare Si(100), with buckled dimers (p(2×2)), at 3.4 per nm²", "note": "The added atoms lie on the surface, and break none of its back bonds.", "r²SCAN+rVV10": -1.06, "RPBE": -0.86, "rev-vdW-DF2": -0.93, "HSE06": -1.07}, {"member": "bare Si₀.₅Ge₀.₅(100), with buckled dimers (p(2×2)), at 3.3 per nm²", "note": "The added atoms lie on the surface, and break none of its back bonds.", "r²SCAN+rVV10": -0.83, "RPBE": -0.58, "rev-vdW-DF2": -0.64, "HSE06": -0.82}, {"member": "bare diamond(100), with symmetric dimers (2×1), at 7.9 per nm²", "note": "The added atoms lie on the surface, and break none of its back bonds.", "r²SCAN+rVV10": -2.06, "RPBE": -1.86, "rev-vdW-DF2": -1.94, "HSE06": -2.11}], "agreement": {"margin": 0.03, "all methods": {"on_each_member's_sign": {"agree": 4, "disagree": 0}, "on_each_pair's_order": {"agree": 6, "disagree": 0}}, "RPBE against r²SCAN+rVV10": {"on_each_member's_sign": {"agree": 4, "disagree": 0}, "on_each_pair's_order": {"agree": 6, "disagree": 0}, "mean_difference": 0.23, "mean_absolute_difference_as_percent_of_the_mean_size": 20.0, "mean_absolute_difference_in_changes_between_members_as_percent_of_their_mean_size": 5.8}, "rev-vdW-DF2 against r²SCAN+rVV10": {"on_each_member's_sign": {"agree": 4, "disagree": 0}, "on_each_pair's_order": {"agree": 6, "disagree": 0}, "mean_difference": 0.163, "mean_absolute_difference_as_percent_of_the_mean_size": 14.2, "mean_absolute_difference_in_changes_between_members_as_percent_of_their_mean_size": 7.3}, "HSE06 against r²SCAN+rVV10": {"on_each_member's_sign": {"agree": 4, "disagree": 0}, "on_each_pair's_order": {"agree": 6, "disagree": 0}, "mean_difference": -0.01, "mean_absolute_difference_as_percent_of_the_mean_size": 1.7, "mean_absolute_difference_in_changes_between_members_as_percent_of_their_mean_size": 4.5}}}, {"quantity": "the rise of the vacuum level over the slab's inside, in eV", "methods_and_checks": ["r²SCAN+rVV10, on the lowest structures that a search on learned potentials and DFT's relaxations found. A mean or a change counts from the starting surface. RPBE, rev-vdW-DF2 and HSE06 are single points on the r²SCAN+rVV10 structures and lattice, and of those only rev-vdW-DF2 has dispersion. The cell keeps the untreated lattice, so a modified layer can be strained. Energies have no zero-point, thermal or spin–orbit terms, and none is a barrier. Against measurements, r²SCAN+rVV10 overbound atoms on metals by a mean 12% of their bonds (28% for halogens), where RPBE erred by 5%, and its shifts of levels were off by 38%. Both missed our marks. No binding energy was checked on a semiconductor."], "members": [{"member": "bare Ge(100), with buckled dimers (p(2×2)), at 3.1 per nm²", "r²SCAN+rVV10": -0.09, "RPBE": -0.02, "rev-vdW-DF2": -0.02, "HSE06": -0.06}, {"member": "bare Si(100), with buckled dimers (p(2×2)), at 3.4 per nm²", "r²SCAN+rVV10": -0.21, "RPBE": -0.16, "rev-vdW-DF2": -0.16, "HSE06": -0.2}, {"member": "bare Si₀.₅Ge₀.₅(100), with buckled dimers (p(2×2)), at 3.3 per nm²", "r²SCAN+rVV10": -0.14, "RPBE": -0.08, "rev-vdW-DF2": -0.08, "HSE06": -0.12}, {"member": "bare diamond(100), with symmetric dimers (2×1), at 7.9 per nm²", "r²SCAN+rVV10": -1.43, "RPBE": -1.47, "rev-vdW-DF2": -1.49, "HSE06": -1.5}], "agreement": {"margin": 0.03, "all methods": {"on_each_member's_sign": {"agree": 3, "disagree": 0, "too_close_to_tell": 1}, "on_each_pair's_order": {"agree": 6, "disagree": 0}}, "RPBE against r²SCAN+rVV10": {"on_each_member's_sign": {"agree": 3, "disagree": 0, "too_close_to_tell": 1}, "on_each_pair's_order": {"agree": 6, "disagree": 0}, "mean_difference": 0.035, "mean_absolute_difference_as_percent_of_the_mean_size": 11.8, "mean_absolute_difference_in_changes_between_members_as_percent_of_their_mean_size": 8.3}, "rev-vdW-DF2 against r²SCAN+rVV10": {"on_each_member's_sign": {"agree": 3, "disagree": 0, "too_close_to_tell": 1}, "on_each_pair's_order": {"agree": 6, "disagree": 0}, "mean_difference": 0.03, "mean_absolute_difference_as_percent_of_the_mean_size": 12.8, "mean_absolute_difference_in_changes_between_members_as_percent_of_their_mean_size": 9.8}, "HSE06 against r²SCAN+rVV10": {"on_each_member's_sign": {"agree": 4, "disagree": 0}, "on_each_pair's_order": {"agree": 6, "disagree": 0}, "mean_difference": -0.0025, "mean_absolute_difference_as_percent_of_the_mean_size": 7.0, "mean_absolute_difference_in_changes_between_members_as_percent_of_their_mean_size": 7.6}}}]}